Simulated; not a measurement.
{"formula": "ScVNi2Sn2", "space_group": "Pmn2_1", "property": "elastic stiffness", "method": {"name": "r²SCAN, from the stresses under strains of about 1% with the atoms relaxed, at 0 K", "program": "dft", "known_error": "In our tests of r²SCAN on semiconductors and insulators without moments, the bulk modulus was typically 6% from the measured one (167 crystals), and the shear modulus 4%, mostly too high (57). The strained cells have tetrahedra with Blöchl's correction."}, "notes": ["The constants are the independent ones, in Voigt's notation, with x along a and y in the plane of a and b.", "The first three moduli are a polycrystal's, as Hill's means of Reuss's and Voigt's bounds, and they give the sound speeds and the Debye temperature. The hydrostatic bulk modulus is a single crystal's, in the limit of zero pressure. The minimum conductivity is Cahill's estimate of what vibrations alone would carry in the same solid fully disordered, at high temperature, and isn't the crystal's.", "An elastically stable crystal can still have unstable vibrations.", "The values leave out spin–orbit coupling.", "The remaining notes are on the crystal's structure and ground state.", "In an intermetallic compound, boride, carbide or silicide of a transition metal, the gap in r²SCAN can be too wide as well as too narrow."], "values": {"bulk_modulus_GPa": 125, "shear_modulus_GPa": 67.8, "young_modulus_GPa": 172, "poisson_ratio": 0.27, "elastically_stable": true, "elastic_constants_GPa": {"C11": 216, "C12": 87.1, "C13": 74.5, "C22": 209, "C23": 74.6, "C33": 225, "C44": 65.9, "C55": 62.4, "C66": 73.7}, "density_g_per_cm3": 7.11, "hydrostatic_bulk_modulus_GPa": 125, "bulk_modulus_bounds_GPa": [125, 125], "shear_modulus_bounds_GPa": [67.5, 68.0], "universal_anisotropy_index": 0.03, "bulk_over_shear_modulus": 1.84, "young_moduli_along_x_y_z_GPa": [171, 164, 188], "linear_compressibilities_along_x_y_z_per_TPa": [2.6, 2.74, 2.68], "longitudinal_sound_speed_km_per_s": 5.5, "transverse_sound_speed_km_per_s": 3.09, "mean_sound_speed_km_per_s": 3.44, "debye_temperature_K": 394, "minimum_lattice_thermal_conductivity_W_per_m_K": 0.96}, "structure": {"cell": {"a": 4.204, "b": 8.392, "c": 5.965}, "sites": [["Sc", "2a", 0, 0.1224, 0], ["V", "2a", 0, 0.6257, 0.0203], ["Ni", "2a", 0, 0.3881, 0.2725], ["Ni", "2a", 0, 0.8558, 0.2431], ["Sn", "2a", 0, 0.1304, 0.4968], ["Sn", "2a", 0, 0.6214, 0.5264]], "relaxed_in": "r²SCAN", "starting_structure": "a calculated one from the Open Quantum Materials Database"}, "ground_state": {"method": "r²SCAN", "program": "dft", "energy_above_hull_meV_per_atom": 0, "magnetic_order": "none"}, "run_times": {"this_property": ["r²SCAN relaxation in a fixed cell for the elastic constants, 6 runs (12 atoms, 1,536 k-points): from 64 s to 3.5 min (both of those: 4 steps) on 16 vCPUs, summing to 13 min."]}}